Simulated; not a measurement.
{"formula": "Ni2Pt6Al", "space_group": "C2/m", "property": "plasma frequency and Fermi velocity", "method": {"name": "r²SCAN", "program": "The DFT code and BoltzTraP2 26.3.1", "known_error": "In our tests on 28 metals, its plasma frequencies missed the measured ones by 13% in the median and were mostly too high, most of all in the magnets Fe and FeSn, at 1.7 and 2.6 times the measured."}, "notes": ["BoltzTraP2 interpolated the bands from 4004 irreducible k-points. The sums over the Fermi surface are at 300 K, without spin–orbit coupling. The plasma frequency is Drude's, unscreened. All electrons are taken to have one mean free path λ, which isn't calculated. Correlations that make electrons heavier are left out.", "These are the figures of the magnetic order that is given, and can change much with that order.", "The remaining notes are on the crystal's structure and ground state.", "r²SCAN can give a metal moments that are too large, or that the real one lacks, and can choose the wrong order."], "values": {"plasma_frequency_eV": 3.77, "rms_fermi_velocity_1e5_m_per_s": 3.55, "resistivity_times_mean_free_path_1e-16_ohm_m2": 14.2, "lowest_plasma_frequency_eV": 3.52, "highest_plasma_frequency_eV": 3.93, "resistivity_times_mean_free_path_along_best_axis_1e-16_ohm_m2": 13.1, "resistivity_times_mean_free_path_along_worst_axis_1e-16_ohm_m2": 16.4, "spin_polarisation_of_current_percent": 26}, "structure": {"cell": {"a": 8.441, "b": 3.891, "c": 8.059, "beta": 105.44}, "sites": [["Ni", "4i", 0.3252, 0, 0.7702], ["Pt", "4i", 0.0052, 0, 0.3158], ["Pt", "4i", 0.3361, 0, 0.4461], ["Pt", "4i", 0.3389, 0, 0.0999], ["Al", "2a", 0, 0, 0]], "relaxed_in": "r²SCAN", "starting_structure": "a calculated one from the Alexandria database"}, "ground_state": {"method": "r²SCAN", "program": "dft", "energy_above_hull_meV_per_atom": 30, "magnetic_order": "ferromagnetic"}, "notes_on_the_results": {"notes": ["The plasma frequency is 3.93 eV at 10° from [10−1], 3.84 along b and 3.52 at 7° from [101], with a root mean square of 3.77.", "The resistivity times λ is 13.1 × 10⁻¹⁶ Ω m² along b, 13.5 at 6° from [10−1] and 16.4 at 3° from [101], with a harmonic mean of 14.2.", "The mean plasma frequency is 2.99 eV for the majority spin and 2.30 eV for the minority spin, which add in squares. In these sums the two spins have 0.23 and 0.38 states per eV and atom, with root-mean-square velocities of 4.61 and 2.73 × 10⁵ m/s. With one relaxation time, the current's spin polarisation is 26%, in favour of the majority spin.", "The remaining notes are on the crystal's structure and ground state.", "Another structure of this formula, one from Alexandria in space group P4_2/mnm, lies 19 meV per atom below the crystal."]}, "run_times": {"this_property": ["r²SCAN single point with band energies, 16 runs (9 atoms, 784 k-points, spin-polarised): from 34 s (bands at 164 k-points) to 62 s (bands at 500 k-points) on 16 vCPUs, summing to 14 min.", "BoltzTraP2, band interpolation and Boltzmann transport, 3 runs (9 atoms): from 9 s (14 bands, 164 irreducible k-points) to 14 s (14 bands, 1,214 irreducible k-points) on 4 vCPUs (AMD EPYC), summing to 32 s.", "BoltzTraP2, band interpolation and Boltzmann transport (9 atoms, 15 bands, 4,004 irreducible k-points): 48 s on 32 vCPUs (Intel Xeon).", "Together these used 4.1 vCPU-hours."]}}